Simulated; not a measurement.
{"formula": "MoSeS", "space_group": "P-6m2", "property": "point defect", "of": {"defect": "Nb on Mo's site", "site": ["Mo", "1a", 0, 0, 0]}, "method": {"name": "r²SCAN+rVV10 supercell at one k-point, searched from several starting structures in PBEsol, corrected for its size, and set against HSE06's band edges", "program": "VASP 6.6.1, with our DFT code for the band edges and the permittivity, and pydefect 0.10.1 for the correction", "known_error": "Twenty-four acceptors' levels were 0.26 eV from measured ones on average, and mostly too deep; formation energies were 0.5 eV off for Schottky and Frenkel pairs, nearly all in halides, and a like calculation of neutral oxygen vacancies was 0.8 eV off."}, "notes": ["Each charge's spin was chosen at a k-point that splits degenerate levels, and in PBEsol unless another came close there, so a higher one may be the true one. Only the nearest neighbours are listed, so longer bonds may be left out."], "caution": "Some of these results are doubtful; see the notes after them.", "structure": {"cell": {"a": 3.237, "c": 12.766}, "sites": [["Mo", "1a", 0, 0, 0], ["Mo", "1d", "1/3", "2/3", 0.5], ["Se", "2g", 0, 0, 0.3683], ["S", "2h", "1/3", "2/3", 0.1204]], "relaxed_in": "r²SCAN+rVV10", "starting_structure": "a calculated one from the Alexandria database"}, "values": {"host_band_gap_eV": 0.99, "stable_charges": [0, -1], "further_charges_may_be_stable": true, "transition_levels": [{"charges": "0/-1", "above_valence_band_eV": 0.08, "below_conduction_band_eV": 0.91, "kind": "shallow acceptor"}], "formation_energy_with_fermi_level_at_valence_band_top_eV": {"0": 0.06, "-1": 0.14}, "formation_energy_with_fermi_level_in_mid_gap_eV": -0.35, "growth_for_these_energies": {"favours_the_defect": "most", "chemical_potentials_from_elements_at_0_K_eV": {"Nb": -2.68, "Mo": -1.92}, "in_equilibrium_with": ["the phases into which the crystal would decompose, in its place", "solid MoS₂ from the Materials Project", "solid Mo₃Se₄S₂ from our own calculations", "solid Nb₃S₅ from the Materials Project", "solid NbSe₃ from the Materials Project"]}}, "ground_state": {"method": "r²SCAN+rVV10", "program": "our DFT code", "energy_above_hull_meV_per_atom": 13, "magnetic_order": "none"}, "notes_on_the_results": {"notes": ["Charges from +1 to −1 were calculated, in a supercell of 54 atoms whose images lie 9.7 Å apart. There, at one mean-value k-point, away from Γ, VASP relaxed ten defect structures with PBEsol, and then, with r²SCAN+rVV10, the best at each charge that the defect held. A relaxation stops, often at its first step in the second functional, once it is predicted to gain under 4 meV more in the first or 8 meV in the second, and that gain is counted. One that runs out of steps may have up to 50 meV left. The size correction (after Kumagai and Oba) uses a static permittivity of 6.4 to 15.8 by axis. Of two sites it is on the one that is lowest at a charge of +1, by 0.71 eV in PBEsol. Its other charges were started only there, and on another site its levels may differ.", "Aligned by the mean electrostatic potential, HSE06's valence-band top lies 0.25 eV below r²SCAN+rVV10's, and its conduction-band bottom 0.06 eV above r²SCAN+rVV10's, whose gap is 0.67 eV with the supercell's settings. Unless it is said below, a deep level stays put while those edges move, so its depth changes by that edge's shift.", "The level (0/−1) is shallow: no deeper state of its hole was found by a search that began in PBEsol, and a hydrogen-like model with a calculated band mass of 0.82 free-electron masses binds it by roughly 0.081 eV.", "At a charge of −1, it has 6 S at 2.47 Å, where Mo had 6 S at 2.42 Å.", "These energies put the crystal 13 meV per atom above its competing phases of other formulas, which is within the functional's error, so it is taken as level with them, which narrows the chemical potentials' range or fixes them.", "Where Nb has a partly filled d or f shell, its levels are less sure, since r²SCAN misplaces such a shell. At a charge of +1 the defect misses being stable only because an empty level with a wide orbital is taken to move with the valence-band top. If that level is really the defect's own, the defect may turn positive in the gap after all.", "With the Fermi level at the valence-band top, the formation energy is 0.33 eV at a charge of +1. By these runs that charge is never stable, and in a larger cell the defect may not keep it.", "With the Fermi level less than 0.84 eV below the conduction-band bottom its energy is below zero, so it would form until it had pushed the Fermi level back.", "The remaining notes are on the crystal's structure and ground state.", "At its size, the gap in r²SCAN+rVV10 is typically 20 to 40% too narrow, by our tests, and can be under half the real one."]}, "run_times": {"this_property": ["Our DFT code, r²SCAN single point, 2 runs (6 atoms): 5 s (98 k-points) and 7 s (432 k-points) on 4 vCPUs (AMD EPYC).", "Our DFT code, r²SCAN single point with band energies, 3 runs (6 atoms): from 6 s (300 k-points, bands at 13 k-points) to 13 s (300 k-points, bands at 124 k-points) on 4 vCPUs (AMD EPYC), summing to 30 s.", "Our DFT code, HSE06 single point with band energies (6 atoms, 243 k-points, bands at 2 k-points): 40 s on 16 vCPUs (AMD EPYC).", "Our DFT code, HSE06 single point (6 atoms, 243 k-points): 28 s on 16 vCPUs (AMD EPYC).", "Our DFT code, r²SCAN DFPT Γ-point phonons, permittivity and Born charges with their ground state (6 atoms, 300 k-points, further k-points of its own for the field's response): 24 s on 16 vCPUs (AMD EPYC).", "pydefect, finite-size charge corrections, 10 runs: 2 to 3 s each on 4 vCPUs (AMD EPYC), summing to 23 s.", "Its runs, timed or not, include those on the perfect crystal, and any on an element, but not those behind its hull of competing phases."]}}